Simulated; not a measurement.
{"formula": "KCoPO4·H2O", "space_group": "Pc", "property": "altermagnetism and spin splitting", "method": {"name": "r²SCAN+U (U = 2.3 eV on Co)", "program": "dft", "known_error": "Its classing of a given order agreed with a second analysis for all 137 antiferromagnets in our tests, so it is as sure as the calculated order and structure."}, "notes": ["The remaining notes are on the crystal's structure and ground state.", "In our tests on oxides, the gap in r²SCAN with a U missed measured ones by 0.5 eV on average, and was about as often too wide as too narrow.", "r²SCAN+U can choose the wrong magnetic order, or give one to a crystal that really has none."], "caution": "The crystal's structure or ground state is in some doubt; see the notes after the results.", "values": {"is_altermagnet": false, "largest_spin_moment_within_a_sphere_μB": 2.61, "best_other_order_less_best_altermagnet_meV_per_magnetic_atom": -0.7}, "structure": {"cell": {"a": 4.786, "b": 8.251, "c": 7.184, "beta": 128.95}, "sites": [["K", "2a", 0, 0.0443, 0], ["Co", "2a", 0.1202, 0.4853, 0.9952], ["H", "2a", 0.476, 0.3097, 0.8903], ["H", "2a", 0.6522, 0.2933, 0.1632], ["P", "2a", 0.5607, 0.2859, 0.5001], ["O", "2a", 0.215, 0.377, 0.2862], ["O", "2a", 0.4248, 0.2868, 1], ["O", "2a", 0.4915, 0.1062, 0.4958], ["O", "2a", 0.6452, 0.3695, 0.7266], ["O", "2a", 0.8676, 0.3127, 0.4892]], "relaxed_in": "r²SCAN+U (U = 2.3 eV on Co)", "starting_structure": "a calculated one from the Materials Project"}, "ground_state": {"method": "r²SCAN+U", "program": "dft", "energy_above_hull_meV_per_atom": 1, "magnetic_order": "antiferromagnetic"}, "notes_on_the_results": {"notes": ["In the calculated order, spins are parallel out to 3.60 Å, and opposed in all of the Co–Co pairs at 3.78 Å and in all at 4.79 Å. The real crystal's pattern can be another.", "It isn't an altermagnet, since a translation takes one spin's atoms to the other's, which makes the two spins' bands the same at every k-point. Of the orders that were searched, the best altermagnet lies 0.7 meV per Co higher. That compares the best order of each sort on the structure and k-points of the search's rougher runs, and so leaves out what each gains by relaxing.", "The remaining notes are on the crystal's structure and ground state.", "The crystal's relaxation began in space group Pm with 20 atoms in the primitive cell, and didn't keep that symmetry."]}}